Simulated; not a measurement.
{"formula": "C2HN3", "space_group": "Cmc2_1", "property": "electric field gradients and quadrupole couplings", "method": {"name": "r²SCAN", "program": "dft", "known_error": "In our tests on 74 crystals, 83 quadrupole couplings of various elements lay typically 10% from the measured ones, and within 25% four times in five, though small ones can be far off."}, "notes": ["The gradients are for atoms at rest. Vzz is the tensor's principal value of largest size. A coupling is the size of eQVzz/h, for the isotope's tabulated quadrupole moment Q (Stone, IAEA, INDC(NDS)-0833, 2021). A site's number counts its element's sites in the structure's order.", "Our tests had no ²H, and no ¹⁴N in a molecule. Where water or a CH₃, NH₃ or NH₄ group turns, a measured coupling is an average, and can be far smaller.", "The remaining notes are on the crystal's structure and ground state.", "The gap in r²SCAN is typically 20 to 30% too narrow, by our tests."], "caution": "The crystal's structure or ground state is in some doubt; see the notes after the results.", "values": {"sites": {"C": {"Vzz_1e21_V_per_m2": -0.54, "asymmetry": 0.54}, "H": {"Vzz_1e21_V_per_m2": 2.87, "asymmetry": 0.31, "isotope": "2H", "quadrupole_coupling_size_MHz": 0.198, "highest_NQR_line_MHz": 0.164}, "N1": {"Vzz_1e21_V_per_m2": -10.6, "asymmetry": 0.46, "Vzz_axis": "at 75° to the line to its nearest atom, an H", "isotope": "14N", "quadrupole_coupling_size_MHz": 5.26, "highest_NQR_line_MHz": 4.55}, "N2": {"Vzz_1e21_V_per_m2": -14.2, "asymmetry": 0.02, "Vzz_axis": "at 80° to its shortest bond (to C)", "isotope": "14N", "quadrupole_coupling_size_MHz": 7.02, "highest_NQR_line_MHz": 5.3}}}, "structure": {"cell": {"a": 7.628, "b": 4.489, "c": 4.035}, "sites": [["C", "8b", 0.171, 0.1595, 0], ["H", "4a", 0, 0.3872, 0.2992], ["N", "4a", 0, 0.2814, 0.0748], ["N", "8b", 0.1983, 0.1355, 0.6423]], "relaxed_in": "r²SCAN", "starting_structure": "a calculated one from the Open Quantum Materials Database"}, "ground_state": {"method": "r²SCAN", "program": "dft", "energy_above_hull_meV_per_atom": 336, "magnetic_order": "none"}, "notes_on_the_results": {"notes": ["By Löwdin's projections, N1's p orbital along the axis of Vzz holds 1.71 electrons, and the two across it 1.21 each on average; N2's p orbital along the axis of Vzz holds 1.75 electrons, and the two across it 1.13 each on average. These counts move charge from anions to cations, so they compare only between sites with like neighbours, and to about 0.03 electron. In our tests such counts followed large changes of a gradient, but not always those of about 10%.", "The remaining notes are on the crystal's structure and ground state.", "Another structure of this formula, one from the Materials Project in space group P-1, whose strongest bonds, judged by their lengths, form chains, lies 261 meV per atom below the crystal."]}, "run_times": {"this_property": ["r²SCAN single point with electric field gradients (12 atoms, 576 k-points): 9 s on 4 vCPUs (AMD EPYC).", "r²SCAN single point (12 atoms, 576 k-points): 11 s on 4 vCPUs (AMD EPYC).", "Together these used 80 vCPU-seconds."]}}